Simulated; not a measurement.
{"formula": "Cs3Ce3SnS8", "space_group": "R-3m", "property": "Bader charges", "method": {"name": "r²SCAN+rVV10, with Bader's analysis of the density", "program": "our DFT code", "known_error": "In our tests on over 100 crystals, our DFT code's and VASP's mean charges of an element differed by 0.01 e in the median, and by about 0.3 e at most, in perchlorates, where our DFT code's match a calculation with all the electrons."}, "notes": ["Sites are numbered by element in the order of the structure's list, and are given only where an element's atoms differ by 0.05 e or more.", "A Bader charge is not an oxidation state: in a salt it's usually smaller, and in an alloy it also counts how the atoms share the space.", "Our own script averages the atoms' charges, and gives any maximum of the density on a bond between two like atoms of a non-metal or metalloid to those atoms.", "Electrons between the atoms, as in an electride, count as an atom's unless the density has a maximum there.", "The values leave out spin–orbit coupling.", "The remaining notes are on the crystal's structure and ground state.", "r²SCAN leaves the 4f electron of trivalent Ce at the Fermi level, which can make an insulator a metal. A partly filled 4f shell has several states in r²SCAN, and a calculation can end in one that is up to 0.1 eV per atom above the lowest.", "r²SCAN+rVV10 can give a metal moments that are too large, or that the real one lacks, and can choose the wrong order."], "caution": "The crystal's structure or ground state is in some doubt; see the notes after the results.", "structure": {"cell": {"a": 8.247, "c": 24.443}, "sites": [["Cs", "9d", 0.5, 0, 0.5], ["Ce", "9e", 0.5, 0, 0], ["Sn", "3a", 0, 0, 0], ["S", "6c", 0, 0, 0.2713], ["S", "18h", 0.175, 0.825, 0.6074]], "relaxed_in": "r²SCAN+rVV10", "starting_structure": "a calculated one from the Alexandria database"}, "values": {"mean_charges_e": {"Cs": 0.81, "Ce": 1.92, "Sn": 1.49, "S": -1.21}, "charges_of_unlike_sites_e": {"S1": -1.29, "S2": -1.18}, "mean_basin_volumes_Å3": {"Cs": 37.4, "Ce": 20.2, "Sn": 17.2, "S": 33.5}}, "ground_state": {"method": "r²SCAN+rVV10", "program": "our DFT code", "energy_above_hull_meV_per_atom": 58, "magnetic_order": "ferromagnetic", "kind_of_order_is_decided_in_this_method": false}, "notes_on_the_results": {"notes": ["The basins leave out 5% of the cell, where the density is under 0.001 electrons per bohr³.", "The remaining notes are on the crystal's structure and ground state.", "The magnetic order is undecided, since the lowest states are too close to rank with confidence.", "The magnetic order is in doubt, since the runs that ranked the orders may have filled the orbitals differently."]}, "run_times": {"this_property": ["Our DFT code, r²SCAN+rVV10 single point with Bader charges (15 atoms, 200 k-points, spin-polarised): 2.3 min on 16 vCPUs (Intel Xeon)."]}}